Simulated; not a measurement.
{"formula": "HfO2", "space_group": "P4_2/nmc", "property": "point defect", "of": {"defect": "interstitial Al"}, "method": {"name": "HSE06 supercell at one k-point, with the atoms relaxed from where r²SCAN left them after a search in PBEsol, and corrected for its size", "program": "VASP 6.6.1, with our DFT code for the band gap and the permittivities, and pydefect 0.10.1 for the correction", "known_error": "This sort of defect wasn't checked systematically, but donors' levels deeper than 0.1 eV were 0.3 eV from measured ones on average, and anion vacancies' 0.5 eV; those tests had no relaxation in the hybrid. This method failed a later check on impurities of many sorts, though it would have passed without the cases in Ge. It missed 11 of 52 measured levels, and we allowed at most a fifth. With each missed one put at a band edge, it was off by 17% of the gap on average, and a guess of mid-gap by 24%. That leaves out 54 more, which it hadn't settled or hadn't been run for. Of the 33 in hosts other than Ge it missed 2, and was off by 9%, against that guess's 24%."}, "notes": ["Charges from +3 to +1 were calculated, in a supercell of 60 atoms whose images lie 9.5 Å apart. There, at one mean-value k-point, away from Γ, VASP relaxed eight defect structures with PBEsol, and then, with r²SCAN, the best at each charge that the defect held. A relaxation stops, often at its first step in the second functional, once it is predicted to gain under 4 meV more in the first or 8 meV in the second, and that gain is counted. One that runs out of steps may have up to 50 meV left. The size correction (after Kumagai and Oba) uses a static permittivity of 17 to 174 by axis.", "Each charge's spin was chosen at a k-point that splits degenerate levels, and in PBEsol unless another came close there, so a higher one may be the true one. Only its likeliest places were calculated, so a lower one may have been missed. Only the nearest neighbours are listed, so longer bonds may be left out.", "The remaining notes are on the crystal's structure and ground state.", "The gap in r²SCAN is typically 20 to 30% too narrow, by our tests."], "caution": "Some of these results are doubtful; see the notes after them.", "structure": {"origin_choice": 2, "cell": {"a": 3.577, "c": 5.203}, "sites": [["Hf", "2a", 0.75, 0.25, 0.75], ["O", "4d", 0.25, 0.25, 0.0539]], "relaxed_in": "r²SCAN", "starting_structure": "a calculated one from the Materials Project"}, "values": {"stable_charges": null, "transition_levels": null}, "ground_state": {"method": "r²SCAN", "program": "our DFT code", "energy_above_hull_meV_per_atom": 48, "magnetic_order": "none"}, "notes_on_the_results": {"notes": ["The defect's levels aren't settled, since at a charge of +1 the whole cell rearranged. Started from the same rearrangement, the perfect supercell gains nothing that matters in PBEsol, so the rearrangement is the defect's own, and reaches too far for this cell. The study goes on without counting those runs of the defect, so none of the numbers below is settled.", "VASP then relaxed the perfect cell and five of the defect's structures in HSE06, on the same lattice. The perfect cell's atoms hardly moved. The valence-band top is the perfect cell's highest level, moved by r²SCAN's step from its k-point to the true top, and the gap of 6.4 eV is HSE06's by our DFT code. These values leave out spin–orbit coupling, which hardly changes the ground state's gap.", "As the Fermi level rises through the gap, the defect's charge goes from +3 to +2, then +1, then 0. (+3/+2) lies 5.41 eV above the valence-band top and 0.96 eV below the conduction-band bottom. (+2/+1) lies 5.56 eV above the valence-band top and 0.81 eV below the conduction-band bottom. (+1/0) isn't settled: at a charge of 0, its electron might trap itself in so polar a crystal, and no distortion that would trap it was calculated. It isn't known whether the defect can turn negative.", "Counting from the valence-band top, the study from r²SCAN's energies, in the same gap, has (+3/+2) at 5.27 eV; (+2/+1) unsettled at 5.64 eV; (+1/0) not settled. That study's energy at a charge of +2 isn't plain r²SCAN's, whose self-interaction tends to spread a carrier. The trapped electron's energy is taken from its orbital, as calculated in the same structure without that carrier.", "At a charge of +3, it has 6 O at 1.86 to 1.93 Å. At a charge of +2, with one unpaired electron and 69% of the atoms' spin on one Hf, it has 6 O at 1.84 to 2.02 Å. At a charge of +1, it has 5 O at 1.83 to 2.13 Å, and one O atom has moved 0.8 Å away from it.", "The defect's own relaxation in HSE06 gained 0.01 eV at +3, 0.01 eV at +2 and 0.01 eV at +1. With self-interaction taken out, the study in r²SCAN traps an electron 1.10 eV from the conduction-band bottom, at a charge of +2. Methods can differ by half an eV or more on such a carrier, even on one structure.", "At a charge of +2 the defect can capture a hole from the valence-band top, which frees 5.41 eV. Its luminescence isn't settled, since its levels aren't, so these numbers are only for information. The atoms then move, by 5.5 amu^½ Å in mass-weighted distance, and give 1.25 eV to phonons, so the emission peaks at 4.16 eV. Of that relaxation, 0.36 eV is the correction for the cell's size, mostly for the ions' polarisation beyond it. The motion and its forces are only those within the cell. By the forces that set off that motion, the phonons' mean energy is 62 meV, and so the Huang–Rhys factor is 20. That makes the band 0.66 eV wide at half its height in the cold, and 0.72 eV at 300 K. The two states' parabolas cross 3.5 eV up, which is the classical barrier to capture without light. Any error in HSE06's gap passes into these energies.", "At a charge of +1 at least one starting structure didn't settle, or rearranged the whole cell, and is left out.", "These further numbers aren't settled. Another state at a charge of +1 isn't counted, since the whole cell rearranged before the hybrid's own relaxation. If it is counted, then by HSE06's own states, at +3, +2 and +1, (+3/+1) lies 1.14 eV below the conduction-band bottom.", "No functional gave this defect settled charges or levels, so there are none to compare.", "The remaining notes are on the crystal's structure and ground state.", "The crystal lies 48 meV per atom above another structure of this formula, a measured one (COD 1528988) in space group P2_1/c."]}, "run_times": {"this_property": ["Our DFT code, r²SCAN single point (6 atoms, 150 k-points): 5 s on 4 vCPUs (AMD EPYC).", "Our DFT code, HSE06 single point with band energies (6 atoms, 72 k-points, bands at 3 k-points): 16 s on 16 vCPUs (AMD EPYC).", "Our DFT code, r²SCAN single point with band energies (6 atoms, 256 k-points, bands at 4 k-points): 7 s on 4 vCPUs (AMD EPYC).", "Our DFT code, r²SCAN DFPT Γ-point phonons, permittivity and Born charges with their ground state (6 atoms, 150 k-points, further k-points of its own for the field's response): 28 s on 4 vCPUs (AMD EPYC).", "pydefect, finite-size charge corrections, 25 runs: 2 to 6 s each on 4 vCPUs (AMD EPYC), summing to 78 s.", "Its runs, timed or not, include those on the perfect crystal, and the semilocal search for the defect's structures."]}}